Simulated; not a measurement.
{"formula": "MgInGaO4", "space_group": "R3m", "property": "dielectric response", "method": {"name": "r²SCAN perturbation theory, at 0 K", "program": "dft", "known_error": "In our tests against measurements, in r²SCAN, electronic permittivities of main-group and closed-shell compounds were typically 4% too high (65 crystals), and static ones under 20 were 4% off (85, mostly measured at room temperature)."}, "notes": ["The indices and the reflectance, at normal incidence, hold well below the gap and above the vibrations, and the polarisability is by Clausius and Mossotti's relation. A single permittivity is a mean over directions, and the single index and the reflectance follow from the mean electronic permittivity. The principal indices are listed lowest first, and the birefringence is their spread.", "Tensors have x along a and y in the plane of a and b, and a Born tensor is that of the atom at its site's listed position, with a row for each direction of the field. An element's sites are numbered in the structure's order.", "The listed frequencies are harmonic, at Γ and transverse, with each degenerate set given once. Stability away from Γ wasn't calculated.", "The static permittivity is for a cell that keeps its shape, so it leaves out any part from a piezoelectric strain.", "The remaining notes are on the crystal's structure and ground state.", "The gap in r²SCAN is typically 20 to 30% too narrow, by our tests."], "values": {"static_permittivity": 9.39, "electronic_permittivity": 3.67, "ionic_permittivity": 5.71, "refractive_index": 1.92, "principal_refractive_indices": [1.88, 1.935, 1.935], "birefringence": 0.056, "reflectance_below_the_gap": 0.099, "electronic_polarisability_Å3_per_formula_unit": 9.14, "static_permittivity_tensor": [[8.75, 0, 0], [0, 8.75, 0], [0, 0, 10.7]], "electronic_permittivity_tensor": [[3.75, 0, 0], [0, 3.75, 0], [0, 0, 3.53]], "born_charges_e": [{"site": "Mg", "mean": 1.98, "tensor": [[1.77, 0, 0], [0, 1.77, 0], [0, 0, 2.4]]}, {"site": "In", "mean": 3.19, "tensor": [[3.5, 0, 0], [0, 3.5, 0], [0, 0, 2.58]]}, {"site": "Ga", "mean": 2.95, "tensor": [[2.86, 0, 0], [0, 2.86, 0], [0, 0, 3.12]]}, {"site": "O1", "mean": -2.06, "tensor": [[-2.28, 0, 0], [0, -2.28, 0], [0, 0, -1.62]]}, {"site": "O2", "mean": -1.92, "tensor": [[-1.73, 0, 0], [0, -1.73, 0], [0, 0, -2.29]]}, {"site": "O3", "mean": -2.04, "tensor": [[-1.98, 0, 0], [0, -1.98, 0], [0, 0, -2.16]]}, {"site": "O4", "mean": -2.1, "tensor": [[-2.14, 0, 0], [0, -2.14, 0], [0, 0, -2.03]]}], "infrared_active_frequencies_cm-1": [104, 190, 196, 325, 355, 358, 370, 523, 537, 563, 598, 669], "permittivity_that_each_adds": [0.0, 0.77, 0.04, 0.1, 1.96, 0.35, 1.16, 0.97, 0.34, 0.02, 0.0, 0.0], "other_optical_frequencies_cm-1": [], "highest_polar_longitudinal_frequency_cm-1": 683}, "structure": {"cell": {"a": 3.337, "c": 25.276}, "sites": [["Mg", "3a", 0, 0, 0], ["In", "3a", 0, 0, 0.2136], ["Ga", "3a", 0, 0, 0.4279], ["O", "3a", 0, 0, 0.0917], ["O", "3a", 0, 0, 0.3507], ["O", "3a", 0, 0, 0.504], ["O", "3a", 0, 0, 0.9212]], "relaxed_in": "r²SCAN", "starting_structure": "a calculated one, made by putting other elements into a structure from the Materials Project or the Crystallography Open Database and relaxing it with the learned potential PET-OMat"}, "ground_state": {"method": "r²SCAN", "program": "dft", "energy_above_hull_meV_per_atom": 30, "magnetic_order": "none"}, "notes_on_the_results": {"notes": ["Of the 5.71 that the ions add to the mean permittivity, 1.96 comes from the vibration at 355 cm⁻¹ (kinetic energy 85% O and 14% In), 1.16 from that at 370 cm⁻¹ (59% O and 41% Ga) and 0.97 from that at 523 cm⁻¹ (76% O and 15% Mg). The lowest vibration that adds 0.1 or more is at 190 cm⁻¹ (46% In, 30% O and 24% Ga), and adds 0.77. The polar vibrations' mean frequency, weighted by what each adds and taken over inverse squares, is 323 cm⁻¹.", "The lowest optical vibration's kinetic energy is 43% In, 33% Ga and 16% O, and the highest one's 88% O."]}, "run_times": {"this_property": ["r²SCAN DFPT Γ-point phonons, permittivity and Born charges with their ground state (7 atoms, 256 k-points, further k-points of its own for the field's response): 24 s on 16 vCPUs (Intel Xeon)."]}}